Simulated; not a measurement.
{"material": "amorphous SiO₂/largely crystalline HfO₂ with an oxide layer of 50% Mg and 50% Ti", "family": "dipole layers between amorphous silica and largely crystalline hafnia", "design": {"dopant": "Mg", "codopant": "Ti", "share": 50}, "added_cations_1e14_per_cm2": {"Mg": 3.63, "Ti": 3.63}, "method": "Learned potentials made this structure. NEP89 quenched the two films, and PET-MAD relaxed them, and then, with every mass set to 25 u, melted the middle of the stack at 5000 K, held it at 3200 K for 4.5 ps, cooled it to 1400 K in 9 ps and then to 100 K, and relaxed it. r²SCAN at 500 eV (PAW, Γ point, dipole correction) then relaxed it for up to 12 steps, towards 0.12 eV/Å. Atoms tagged 0 stayed where the potentials put them, and those tagged 2 moved as one body. The undoped stacks' and crystalline oxides' values were calculated beforehand in the DFT code, with the same PAW files. A threshold shift is the vacuum step of a blank, which is the same stack with a layer of HfO₂, less this stack's.", "check_against_measurements": "This method missed its check: for six elements, differences between mean shifts were 0.32 V off, where 0.25 was allowed and predicting no change gives 0.44. That supports a large change's direction, and not its size. The other quantities are unchecked. Measured with Ti alone, in other stacks: about +0.25 V for 1 nm of its oxide (Maeng et al., Applied Physics Letters 96, 082905, 2010).", "limits": "There is no silicon channel, gate metal or fixed charge, and the layer was put at the interface by hand. The potentials have no explicit long-range electrostatics. PET-MAD's energies favour large dipoles more than r²SCAN's do, so it probably exaggerates differences between layers. The slab's free faces can set its gap. The melt's height is fixed by an assumed volume for each oxide, which the added thickness mostly repeats.", "note": "This is one small glass. Its step scatters from glass to glass by 0.6 to 1.2 V, depending on the layer, so only the mean of many is a prediction. A state's shares are as the DFT code divides it among the atoms, and another division would give other shares.", "zero_of_the_shifts": "The blank only adds HfO₂ to HfO₂, which should shift nothing, yet its vacuum step lies 0.26 ± 0.05 V from that of the stack with no layer, for an unknown cause. So the zero of these shifts is unsure by about that much, and those from the blank were mostly more negative than the measured ones. This layer's mean shift is negative from the blank and positive from the stack with no layer, so the calculation doesn't show which way it moves a threshold.", "threshold_shift_of_all_cells_V": {"mean": -0.203, "standard_error": 0.084, "cells": 128, "mean_from_the_stack_with_no_layer": 0.062}, "r2SCAN": {"vacuum_step_hafnia_less_silica_eV": -0.402, "slab_gap_eV": 2.563, "highest_filled_state_shares": {"O": 0.95, "Si": 0.0, "Hf": 0.05, "Mg": 0.0, "Ti": 0.0}, "lowest_empty_state_shares": {"O": 0.2, "Si": 0.02, "Hf": 0.0, "Mg": 0.0, "Ti": 0.77}, "threshold_shift_V": -0.743, "largest_force_left_eV_per_angstrom": 0.415, "dopants": {"Mg": {"effective_coordination_number": 4.17, "oxygen_bond_angstrom": 2.039, "share_of_its_oxygens_on_Si": 0.5, "share_of_its_oxygens_on_Hf": 0.5}, "Ti": {"effective_coordination_number": 4.24, "oxygen_bond_angstrom": 1.864, "share_of_its_oxygens_on_Si": 0.41, "share_of_its_oxygens_on_Hf": 0.47}}, "Si_O_Si_bridges": 41, "oxygens_on_one_Si": 15, "O_O_bonds": 0}, "structure_from_the_learned_potentials": {"cell_angstrom": [10.5, 10.5, 28.0], "elements": "O O O O O O O O O Si O O Si Si O Si Si Si O O O O O O O Si O O O O O Si O O O O O O O O O O Si Si Si O Si O O O Si O O O Si Si O O Si Si Si O Si O Si Si O O Si O Si Si O Hf O O Hf Hf Hf O O Hf Hf O O O O Hf O O O O Hf Hf Hf Hf Hf O O O O Hf Hf O O O Hf O Hf O O O Hf Hf O O Hf O O Hf O Hf O O O Hf Hf O O O O O O Hf O O O O O O O O O O Mg O Mg O O O O O O Ti Ti Mg O Mg O Ti O O Ti O", "tags": "01101110110101000101001000100111001000011100110111111101000100000100111121112212122111121122111111222112222212221121222222121221111122122212111111111111111111111111", "positions_angstrom": [[2.528, 2.356, 7.684], [2.514, 8.146, 10.658], [1.344, 10.135, 9.516], [9.384, 2.866, 5.411], [4.521, 5.397, 12.781], [0.078, 3.659, 11.725], [0.859, 7.144, 14.432], [5.701, 1.542, 8.069], [7.006, 2.343, 10.177], [1.494, 7.161, 9.808], [9.777, 0.232, 5.681], [1.887, 5.774, 10.44], [1.121, 2.605, 8.458], [10.114, 6.195, 14.042], [4.651, 5.591, 5.141], [5.046, 5.304, 8.296], [5.757, 1.38, 6.456], [10.288, 9.497, 9.542], [10.267, 6.33, 7.497], [8.811, 7.074, 14.562], [6.161, 8.542, 7.799], [0.676, 4.146, 8.301], [4.061, 7.972, 12.623], [8.3, 8.687, 6.129], [2.06, 7.514, 8.282], [2.782, 2.344, 6.065], [4.452, 1.908, 10.371], [6.246, 7.569, 5.356], [6.214, 5.723, 7.264], [0.032, 7.912, 9.879], [3.598, 10.252, 11.362], [9.457, 4.797, 11.424], [2.756, 3.814, 5.377], [6.211, 10.37, 5.982], [9.403, 10.157, 10.722], [10.495, 1.789, 7.616], [9.468, 9.701, 8.135], [2.093, 6.323, 5.972], [4.251, 1.66, 5.843], [3.905, 9.386, 8.846], [1.281, 2.188, 9.982], [5.626, 8.638, 10.563], [6.706, 8.83, 6.302], [8.045, 3.649, 5.998], [2.79, 9.612, 10.016], [8.964, 10.153, 13.425], [3.29, 5.213, 5.96], [2.577, 2.537, 12.226], [0.438, 1.092, 12.238], [4.764, 6.683, 9.211], [7.277, 2.76, 11.716], [5.411, 4.062, 9.214], [5.841, 10.082, 12.769], [9.833, 6.007, 12.424], [1.117, 7.121, 7.011], [9.418, 0.481, 12.134], [1.428, 1.684, 5.417], [7.371, 4.934, 5.169], [9.78, 4.975, 8.263], [1.083, 2.428, 11.559], [6.162, 5.963, 5.658], [6.855, 2.518, 6.021], [9.676, 9.382, 6.565], [8.59, 4.231, 7.438], [10.389, 1.69, 5.985], [5.148, 8.318, 9.037], [3.717, 4.89, 7.49], [0.492, 8.458, 6.319], [4.856, 9.192, 11.917], [9.362, 5.198, 9.83], [5.604, 2.448, 9.396], [3.474, 9.554, 18.034], [3.671, 9.204, 22.859], [2.265, 0.844, 15.213], [5.439, 0.604, 17.132], [5.139, 3.074, 15.784], [1.922, 2.803, 22.428], [1.923, 8.052, 22.426], [0.512, 3.565, 16.221], [7.174, 6.763, 22.795], [3.626, 0.153, 19.275], [3.671, 5.388, 21.328], [5.422, 8.052, 22.427], [10.098, 9.499, 15.726], [8.338, 5.462, 16.868], [2.415, 2.783, 16.082], [7.204, 5.736, 19.278], [0.176, 0.139, 21.328], [4.008, 5.73, 15.403], [2.353, 8.391, 17.923], [0.17, 3.954, 22.852], [5.421, 9.519, 21.039], [1.986, 1.612, 18.744], [5.541, 1.726, 18.747], [5.567, 6.597, 18.528], [8.936, 0.742, 15.408], [7.206, 3.641, 16.45], [0.255, 0.509, 19.213], [0.173, 6.764, 22.795], [3.674, 1.514, 22.801], [1.923, 4.268, 21.037], [6.895, 9.531, 17.487], [1.712, 6.495, 18.502], [8.925, 9.523, 21.035], [1.924, 1.541, 20.847], [8.926, 6.794, 20.841], [8.922, 2.801, 22.421], [0.173, 9.206, 22.852], [9.152, 1.739, 18.623], [7.17, 3.952, 22.848], [5.419, 1.54, 20.841], [7.174, 1.513, 22.792], [8.937, 6.608, 18.534], [3.782, 4.233, 16.894], [5.422, 6.791, 20.843], [6.211, 7.41, 14.165], [5.421, 2.802, 22.422], [8.922, 4.271, 21.034], [8.928, 1.543, 20.839], [0.172, 5.388, 21.326], [1.925, 6.79, 20.843], [7.173, 0.136, 21.326], [0.1, 5.597, 19.28], [3.672, 3.955, 22.854], [0.501, 2.835, 18.255], [7.171, 5.388, 21.326], [3.672, 0.137, 21.332], [8.061, 8.33, 18.583], [4.886, 8.727, 18.103], [5.633, 4.896, 17.443], [3.677, 5.829, 18.919], [0.136, 7.279, 17.374], [1.925, 9.516, 21.035], [8.924, 8.055, 22.423], [8.62, 0.349, 17.36], [3.672, 6.763, 22.798], [0.173, 1.513, 22.798], [5.42, 4.269, 21.032], [3.722, 2.8, 18.536], [7.173, 9.204, 22.852], [6.957, 0.282, 19.25], [8.403, 1.728, 12.168], [7.41, 2.065, 15.078], [1.824, 5.039, 17.102], [3.566, 6.347, 11.313], [6.881, 4.871, 14.801], [7.315, 9.056, 13.768], [0.375, 1.623, 15.142], [5.82, 2.678, 12.545], [7.168, 9.941, 15.48], [7.963, 4.228, 11.816], [2.244, 9.384, 15.14], [6.497, 7.428, 16.828], [4.55, 6.729, 14.004], [4.162, 1.624, 12.185], [5.695, 1.093, 15.208], [2.669, 0.328, 17.179], [5.332, 4.005, 14.001], [7.19, 2.777, 18.386], [0.85, 8.354, 15.863], [3.928, 1.132, 14.038], [10.335, 4.752, 14.765], [7.381, 6.46, 15.5], [9.143, 2.784, 16.712]]}, "structure_after_r2SCAN": {"cell_angstrom": [10.5, 10.5, 28.0], "elements": "O O O O O O O O O Si O O Si Si O Si Si Si O O O O O O O Si O O O O O Si O O O O O O O O O O Si Si Si O Si O O O Si O O O Si Si O O Si Si Si O Si O Si Si O O Si O Si Si O Hf O O Hf Hf Hf O O Hf Hf O O O O Hf O O O O Hf Hf Hf Hf Hf O O O O Hf Hf O O O Hf O Hf O O O Hf Hf O O Hf O O Hf O Hf O O O Hf Hf O O O O O O Hf O O O O O O O O O O Mg O Mg O O O O O O Ti Ti Mg O Mg O Ti O O Ti O", "tags": "01101110110101000101001000100111001000011100110111111101000100000100111121112212122111121122111111222112222212221121222222121221111122122212111111111111111111111111", "positions_angstrom": [[2.528, 2.356, 7.684], [2.516, 8.169, 10.675], [1.375, 10.139, 9.498], [9.384, 2.866, 5.411], [4.546, 5.453, 12.812], [0.093, 3.669, 11.691], [1.142, 7.253, 14.182], [5.701, 1.542, 8.069], [7.056, 2.342, 10.152], [1.508, 7.18, 9.815], [9.777, 0.232, 5.681], [1.892, 5.795, 10.45], [1.121, 2.605, 8.458], [10.362, 6.294, 13.922], [4.651, 5.591, 5.141], [5.046, 5.304, 8.296], [5.757, 1.38, 6.456], [10.321, 9.502, 9.523], [10.267, 6.33, 7.497], [9.054, 7.146, 14.478], [6.161, 8.542, 7.799], [0.676, 4.146, 8.301], [4.171, 7.99, 12.557], [8.3, 8.687, 6.129], [2.06, 7.514, 8.282], [2.782, 2.344, 6.065], [4.464, 1.931, 10.333], [6.246, 7.569, 5.356], [6.214, 5.723, 7.264], [0.045, 7.921, 9.867], [3.671, 10.271, 11.341], [9.494, 4.822, 11.404], [2.756, 3.814, 5.377], [6.211, 10.37, 5.982], [9.43, 10.183, 10.676], [10.495, 1.789, 7.616], [9.468, 9.701, 8.135], [2.093, 6.323, 5.972], [4.251, 1.66, 5.843], [3.908, 9.365, 8.841], [1.311, 2.194, 9.969], [5.705, 8.699, 10.523], [6.706, 8.83, 6.302], [8.045, 3.649, 5.998], [2.822, 9.624, 10.027], [9.155, 10.121, 13.373], [3.29, 5.213, 5.96], [2.611, 2.664, 12.193], [0.532, 1.095, 12.167], [4.778, 6.692, 9.197], [7.339, 2.75, 11.695], [5.452, 4.066, 9.196], [5.976, 10.051, 12.781], [9.93, 6.065, 12.337], [1.117, 7.121, 7.011], [9.516, 0.49, 12.081], [1.428, 1.684, 5.417], [7.371, 4.934, 5.169], [9.78, 4.975, 8.263], [1.132, 2.473, 11.542], [6.162, 5.963, 5.658], [6.855, 2.518, 6.021], [9.676, 9.382, 6.565], [8.59, 4.231, 7.438], [10.389, 1.69, 5.985], [5.164, 8.32, 9.041], [3.717, 4.89, 7.49], [0.492, 8.458, 6.319], [4.954, 9.229, 11.898], [9.354, 5.21, 9.813], [5.638, 2.455, 9.392], [3.973, 9.586, 17.663], [3.916, 9.154, 22.61], [2.236, 0.701, 15.11], [5.311, 0.214, 16.918], [5.27, 2.974, 15.618], [2.167, 2.754, 22.18], [2.168, 8.002, 22.177], [0.677, 3.566, 16.054], [7.419, 6.713, 22.546], [3.926, 0.105, 19.017], [3.916, 5.338, 21.079], [5.668, 8.002, 22.178], [11.024, 9.881, 15.458], [8.616, 5.356, 16.647], [2.53, 2.632, 16.031], [7.482, 5.739, 19.031], [0.421, 0.089, 21.079], [4.248, 5.761, 15.416], [2.866, 8.316, 17.485], [0.415, 3.904, 22.603], [5.666, 9.469, 20.79], [2.177, 1.556, 18.485], [5.664, 1.517, 18.519], [5.767, 6.501, 18.363], [9.146, 0.792, 15.248], [7.376, 3.581, 16.299], [0.479, 0.459, 18.978], [0.418, 6.715, 22.546], [3.919, 1.464, 22.552], [2.168, 4.218, 20.788], [7.231, 9.359, 17.33], [2.012, 6.516, 18.259], [9.17, 9.473, 20.786], [2.17, 1.491, 20.598], [9.171, 6.744, 20.592], [9.167, 2.752, 22.173], [0.418, 9.156, 22.604], [9.388, 1.687, 18.424], [7.415, 3.902, 22.599], [5.664, 1.49, 20.592], [7.419, 1.463, 22.543], [9.223, 6.545, 18.28], [3.975, 4.129, 16.791], [5.667, 6.741, 20.594], [6.382, 7.366, 14.079], [5.666, 2.752, 22.173], [9.167, 4.221, 20.785], [9.173, 1.493, 20.59], [0.417, 5.338, 21.078], [2.17, 6.74, 20.594], [7.418, 0.086, 21.077], [0.378, 5.604, 19.012], [3.918, 3.905, 22.606], [0.664, 2.805, 18.093], [7.417, 5.338, 21.078], [3.918, 0.087, 21.083], [8.622, 8.361, 18.272], [5.27, 8.565, 18.081], [5.858, 4.77, 17.291], [3.902, 5.705, 18.755], [0.521, 7.319, 17.089], [2.17, 9.466, 20.786], [9.169, 8.005, 22.174], [8.955, 0.272, 17.144], [3.917, 6.713, 22.55], [0.418, 1.463, 22.55], [5.665, 4.219, 20.783], [3.965, 2.715, 18.37], [7.418, 9.154, 22.603], [7.164, 0.157, 18.977], [8.463, 1.707, 12.15], [7.525, 1.949, 14.985], [2.069, 4.981, 16.935], [3.525, 6.381, 11.399], [7.084, 4.797, 14.636], [7.499, 9.0, 13.665], [0.475, 1.829, 14.857], [5.882, 2.675, 12.507], [7.441, 9.85, 15.38], [8.013, 4.226, 11.805], [2.918, 9.203, 14.972], [6.833, 7.308, 16.716], [4.661, 6.816, 14.022], [4.157, 1.69, 12.155], [5.765, 0.98, 15.013], [2.759, 0.253, 17.005], [5.442, 4.058, 13.91], [7.304, 2.578, 18.131], [1.448, 8.377, 15.673], [3.936, 1.089, 13.89], [10.618, 4.864, 14.63], [7.62, 6.386, 15.324], [9.31, 2.756, 16.532]]}, "run_times": ["melt and quench of 2 cells with the learned potential PET-MAD, 64 runs (164 atoms): 3,174 to 5,339 s each on 4 vCPUs (AMD EPYC, Intel Xeon).", "r²SCAN relaxation, 128 runs (164 atoms): 105 to 850 s each on 16 vCPUs (AMD EPYC, Intel Xeon).", "HSE06 single point, 4 runs (164 atoms): 424 to 1,184 s each on 16 vCPUs (AMD EPYC, Intel Xeon)."]}